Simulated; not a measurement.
{"formula": "Fe6RhIr", "space_group": "P4/mmm", "property": "electric field gradients and quadrupole couplings", "method": {"name": "r²SCAN", "program": "dft", "known_error": "These runs use the DFT code's usual PAW data, as the ground state did."}, "notes": ["The gradients are for atoms at rest. Vzz is the tensor's principal value of largest size. A coupling is the size of eQVzz/h, for the isotope's tabulated quadrupole moment Q (Stone, IAEA, INDC(NDS)-0833, 2021). A site's number counts its element's sites in the structure's order.", "Spin–orbit coupling is left out, which can move the gradients at and beside Ir. In our tests it moved some heavy elements' by next to nothing, and Bi's in Bi₂Se₃ by over half.", "The gradients are those of the magnetic state, whose order, uneven filling of the orbitals or slight distortion can give a site a gradient or an asymmetry that the structure's symmetry forbids. Where it makes a site's atoms differ, the largest is given. An NQR line leaves out the hyperfine field of that order, which would split it.", "The remaining notes are on the crystal's structure and ground state.", "r²SCAN puts the magnetic metals Cr, Fe and Co too low in energy beside many of their compounds, so one that has been made can seem unstable, most of all where that element is among its competing phases.", "The magnetic orders were compared without spin–orbit coupling, which is strong on Rh and Ir, and can change which is lowest.", "r²SCAN can give a metal moments that are too large, or that the real one lacks, and can choose the wrong order."], "caution": "Some of these results are doubtful; see the notes after them.", "structure": {"cell": {"a": 5.885, "c": 2.932}, "sites": [["Fe", "2e", 0, 0.5, 0.5], ["Fe", "4j", 0.2491, 0.2491, 0], ["Rh", "1b", 0, 0, 0.5], ["Ir", "1d", 0.5, 0.5, 0.5]], "relaxed_in": "r²SCAN", "starting_structure": "a calculated one from the Alexandria database"}, "values": {"sites": {"Fe1": {"Vzz_1e21_V_per_m2": -0.59, "asymmetry": 0.4}, "Fe2": {"Vzz_1e21_V_per_m2": -0.64, "asymmetry": 0.98}, "Rh": {"Vzz_1e21_V_per_m2": 1.71, "asymmetry": 0.0}, "Ir": {"Vzz_1e21_V_per_m2": 4.14, "asymmetry": 0.0, "Vzz_axis": "along c", "isotope": "191Ir", "quadrupole_coupling_size_MHz": 81.7, "highest_NQR_line_MHz": 40.9}}}, "ground_state": {"method": "r²SCAN", "program": "dft", "energy_above_hull_meV_per_atom": 8, "magnetic_order": "ferromagnetic"}, "notes_on_the_results": {"notes": ["By Löwdin's projections in the DFT code, Ir's d orbitals hold 8.15 electrons, and dxy + dx²−y² − (dxz + dyz)/2 − dz² is +0.04, with z along the axis of Vzz. These counts move charge from anions to cations, so they compare only between sites with like neighbours, and to about 0.03 electron. A positive imbalance makes Vzz more positive, but uneven p orbitals, which aren't counted, often outweigh it.", "The gradient at Ir is less sure than the known error says.", "At Fe1, Fe2 and Rh, a coarser mesh of k-points may change the gradient by up to a quarter, or by 0.04 × 10²¹ V/m² where it is small.", "Where the asymmetry is near 1, Vzz's sign and axis say little."]}, "run_times": {"this_property": ["r²SCAN single point with electric field gradients (8 atoms, 3,724 k-points, spin-polarised): 40 s on 16 vCPUs (AMD EPYC).", "r²SCAN single point with electric field gradients on a coarser k-mesh as a check (8 atoms, 1,782 k-points, spin-polarised): 2.3 min on 4 vCPUs (Intel Xeon).", "r²SCAN single point (8 atoms, 882 k-points, spin-polarised): 75 s on 4 vCPUs (AMD EPYC).", "Together these used 25 vCPU-minutes."]}}